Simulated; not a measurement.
{"series": "CH3C(CH2)O* + O* → CH3C(CH)O* + OH*, on the clean faces of conductors", "what_changes": "the face", "about": "These values are gathered from the members' own records, and the series may have further members that aren't given here. A pair of members is compared in the methods that have both. The methods disagree on it if two put it in opposite orders, each by more than any stated margin, and it's otherwise too close to tell if one is within that margin. Signs are counted likewise. A percentage is null where the mean size is within the margin. Agreement between methods doesn't show that they're right.", "quantities": [{"quantity": "the reaction's energy, in eV", "methods_and_checks": ["Plane-wave PAW DFT. rev-vdW-DF2 made the structures and vibrations, from starts that learned potentials proposed, and r²SCAN+rVV10, optB88-vdW and RPBE are single points on those structures. optB88-vdW is close kin to rev-vdW-DF2, so their agreement shows little, and RPBE has no dispersion, so it binds large fragments too weakly. A star marks what is adsorbed. Each fragment is alone in its cell on a clean face, where a film that grows is crowded and rough. Energies are electronic, with no zero-point energy unless they say so. Against 9 binding energies of H, O and small molecules on Ru, Rh and Ir, derived from measurements, the mean absolute error was 0.33 eV (29% of the mean size) in rev-vdW-DF2, 0.49 (43%) in r²SCAN+rVV10, 0.33 (29%) in optB88-vdW and 0.29 (25%) in RPBE. In rev-vdW-DF2, all of them were too strong. RPBE's error is mostly that of NH₃ and two alkanes, which it binds too weakly or not at all. In rev-vdW-DF2, 7 differences between them of over 0.2 eV (0.61 on average) were 25% off, and 100% had the right sign. So rev-vdW-DF2 missed our pass mark (0.2 eV and 25%, with differences under 50% off and 85% right in sign). Trends between faces are barely tested. No measured case had a halogen, a precursor or a large ligand, or was on Mo or a compound."], "members": [{"member": "Mo(110)", "rev-vdW-DF2": 0.69, "r²SCAN+rVV10": 0.65, "optB88-vdW": 0.74, "RPBE": 0.73}, {"member": "Ru(0001)", "rev-vdW-DF2": 0.38, "r²SCAN+rVV10": 0.46, "optB88-vdW": 0.36, "RPBE": 0.14}, {"member": "W(110)", "rev-vdW-DF2": 0.71, "r²SCAN+rVV10": 0.67, "optB88-vdW": 0.78, "RPBE": 0.74}], "agreement": {"margin": 0.05, "all methods but RPBE": {"on_each_member's_sign": {"agree": 3, "disagree": 0}, "on_each_pair's_order": {"agree": 2, "disagree": 0, "too_close_to_tell": 1}}, "all methods": {"on_each_member's_sign": {"agree": 3, "disagree": 0}, "on_each_pair's_order": {"agree": 2, "disagree": 0, "too_close_to_tell": 1}}, "r²SCAN+rVV10 against rev-vdW-DF2": {"on_each_member's_sign": {"agree": 3, "disagree": 0}, "on_each_pair's_order": {"agree": 2, "disagree": 0, "too_close_to_tell": 1}, "mean_difference": 0.0, "mean_absolute_difference_as_percent_of_the_mean_size": 9.0, "mean_absolute_difference_in_changes_between_members_as_percent_of_their_mean_size": 36.4}, "optB88-vdW against rev-vdW-DF2": {"on_each_member's_sign": {"agree": 3, "disagree": 0}, "on_each_pair's_order": {"agree": 2, "disagree": 0, "too_close_to_tell": 1}, "mean_difference": 0.0333, "mean_absolute_difference_as_percent_of_the_mean_size": 7.9, "mean_absolute_difference_in_changes_between_members_as_percent_of_their_mean_size": 27.3}, "RPBE against rev-vdW-DF2": {"on_each_member's_sign": {"agree": 3, "disagree": 0}, "on_each_pair's_order": {"agree": 2, "disagree": 0, "too_close_to_tell": 1}, "mean_difference": -0.0567, "mean_absolute_difference_as_percent_of_the_mean_size": 17.4, "mean_absolute_difference_in_changes_between_members_as_percent_of_their_mean_size": 84.8}}}, {"quantity": "the barrier, as the rise from the reactants to the highest of them, the top and the products, in eV", "methods_and_checks": ["Plane-wave PAW DFT. rev-vdW-DF2 made the structures and vibrations, from starts that learned potentials proposed, and r²SCAN+rVV10, optB88-vdW and RPBE are single points on those structures. optB88-vdW is close kin to rev-vdW-DF2, so their agreement shows little, and RPBE has no dispersion, so it binds large fragments too weakly. A star marks what is adsorbed. Each fragment is alone in its cell on a clean face, where a film that grows is crowded and rough. Energies are electronic, with no zero-point energy unless they say so. Against 15 barriers of small molecules on Ru, Rh, Ir and NiAl, derived from measurements (three are those of functionals that match molecular beams, one of them RPBE), the mean absolute error was 0.41 eV (46% of the mean size) in rev-vdW-DF2, 0.50 (55%) in r²SCAN+rVV10, 0.35 (39%) in optB88-vdW and 0.16 (18%) in RPBE. On average rev-vdW-DF2 put the 7 from the gas 0.56 eV (77%) too low, the 5 splittings on the surface 0.29 eV (31%) too low and the 3 recombinations 0.28 eV (22%) too high. In rev-vdW-DF2, 29 differences between them of over 0.2 eV (0.87 on average) were 58% off, and 86% had the right sign. So rev-vdW-DF2 missed our pass mark (0.2 eV and 25%, with differences under 50% off and 85% right in sign). RPBE met it. Trends between faces are barely tested. No measured case had a halogen, a precursor or a large ligand, or was on Mo or a silicide."], "members": [{"member": "Mo(110)", "rev-vdW-DF2": 1.35, "r²SCAN+rVV10": 1.37, "optB88-vdW": 1.39, "RPBE": 1.43}, {"member": "Ru(0001)", "rev-vdW-DF2": 1.3, "r²SCAN+rVV10": 1.39, "optB88-vdW": 1.31, "RPBE": 1.11}, {"member": "W(110)", "rev-vdW-DF2": 1.32, "r²SCAN+rVV10": 1.4, "optB88-vdW": 1.35, "RPBE": 1.38}], "agreement": {"margin": 0.05, "all methods but RPBE": {"on_each_member's_sign": {"agree": 3, "disagree": 0}, "on_each_pair's_order": {"agree": 0, "disagree": 0, "too_close_to_tell": 3}}, "all methods": {"on_each_member's_sign": {"agree": 3, "disagree": 0}, "on_each_pair's_order": {"agree": 0, "disagree": 0, "too_close_to_tell": 3}}, "r²SCAN+rVV10 against rev-vdW-DF2": {"on_each_member's_sign": {"agree": 3, "disagree": 0}, "on_each_pair's_order": {"agree": 0, "disagree": 0, "too_close_to_tell": 3}, "mean_difference": 0.0633, "mean_absolute_difference_as_percent_of_the_mean_size": 4.8, "mean_absolute_difference_in_changes_between_members_as_percent_of_their_mean_size": null}, "optB88-vdW against rev-vdW-DF2": {"on_each_member's_sign": {"agree": 3, "disagree": 0}, "on_each_pair's_order": {"agree": 0, "disagree": 0, "too_close_to_tell": 3}, "mean_difference": 0.0267, "mean_absolute_difference_as_percent_of_the_mean_size": 2.0, "mean_absolute_difference_in_changes_between_members_as_percent_of_their_mean_size": null}, "RPBE against rev-vdW-DF2": {"on_each_member's_sign": {"agree": 3, "disagree": 0}, "on_each_pair's_order": {"agree": 0, "disagree": 0, "too_close_to_tell": 3}, "mean_difference": -0.0167, "mean_absolute_difference_as_percent_of_the_mean_size": 8.3, "mean_absolute_difference_in_changes_between_members_as_percent_of_their_mean_size": null}}}]}